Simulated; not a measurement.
{"formula": "SrBiS2F", "space_group": "P4/nmm", "property": "point defect", "of": {"defect": "Sn on Bi's site"}, "method": {"name": "r²SCAN+rVV10 supercell at one k-point, searched from several starting structures in PBEsol, corrected for its size, and set against HSE06's band edges", "program": "VASP 6.6.1, with our DFT code for the band edges and the permittivity, and pydefect 0.10.1 for the correction", "known_error": "Twenty donors' levels were 0.15 eV from measured ones on average, but the seven deeper than 0.1 eV were 0.4 off and the worst 1.4; formation energies were 0.5 eV off for Schottky and Frenkel pairs, nearly all in halides, and a like calculation of neutral oxygen vacancies was 0.8 eV off."}, "notes": ["Charges from +1 to −1 were calculated, in a supercell of 80 atoms whose images lie 11.4 Å apart. There, at one mean-value k-point, away from Γ, VASP relaxed nine defect structures with PBEsol, and then, with r²SCAN+rVV10, the best at each charge that the defect held. A relaxation stops, often at its first step in the second functional, once it is predicted to gain under 4 meV more in the first or 8 meV in the second, and that gain is counted. One that runs out of steps may have up to 50 meV left. The size correction (after Kumagai and Oba) uses a static permittivity taken as 15 to over 200 by axis. In our DFT code's perturbation theory with r²SCAN a polar vibration is imaginary, at 76i cm⁻¹, so the crystal has no static permittivity of its own, and that vibration is taken as real and very soft.", "Only the nearest neighbours are listed, so longer bonds may be left out.", "The remaining notes are on the crystal's structure and ground state.", "The ground state's two gaps alone don't show whether spin–orbit coupling has inverted the bands.", "Without spin–orbit coupling, the gap in r²SCAN+rVV10 of a compound of Pb, Bi or Po can be far wider than the real one, as it is in PbTe and Bi₂Te₃.", "With spin–orbit coupling a gap in r²SCAN+rVV10 is usually too narrow, unless the bands are inverted, so it needn't be nearer the real one than the gap without."], "caution": "Some of these results are doubtful; see the notes after them.", "values": {"stable_charges": null, "transition_levels": null, "formation_energy_with_fermi_level_at_valence_band_top_eV": null, "formation_energy_with_fermi_level_in_mid_gap_eV": null}, "structure": {"origin_choice": 2, "cell": {"a": 4.03, "c": 13.905}, "sites": [["Sr", "2c", 0.25, 0.25, 0.1031], ["Bi", "2c", 0.25, 0.25, 0.6315], ["S", "2c", 0.25, 0.25, 0.3891], ["S", "2c", 0.25, 0.25, 0.81], ["F", "2a", 0.75, 0.25, 0]], "relaxed_in": "r²SCAN+rVV10", "starting_structure": "a measured one from the Crystallography Open Database"}, "ground_state": {"method": "r²SCAN+rVV10", "program": "our DFT code", "energy_above_hull_meV_per_atom": 0, "magnetic_order": "none"}, "notes_on_the_results": {"notes": ["By its imaginary polar vibration the perfect crystal would distort at 0 K, and these numbers are for the undistorted form.", "The band edges are HSE06's, by our DFT code, 1.2 eV apart. Aligned by the mean electrostatic potential, HSE06's valence-band top lies 0.19 eV below r²SCAN+rVV10's, and its conduction-band bottom 0.04 eV above r²SCAN+rVV10's, whose gap is 1.00 eV with the supercell's settings. These values leave out spin–orbit coupling, which narrows the ground state's gap by 0.51 eV. Unless it is said below, a deep level stays put while those edges move, so its depth changes by that edge's shift.", "The defect's levels aren't settled, since at a charge of +1 a run didn't finish or didn't settle.", "The study goes on without counting those runs of the defect, so none of the numbers below is settled. As the Fermi level rises through the gap, the defect's charge goes from +1 to 0, then −1. (+1/0) lies 0.65 eV above the valence-band top and 0.58 eV below the conduction-band bottom. (0/−1) lies 0.83 eV above the valence-band top and 0.40 eV below the conduction-band bottom. A missing state could only deepen the acceptor level.", "At a charge of −1, it has 5 S at 2.46 to 2.92 Å, where Bi had 5 S at 2.48 to 2.86 Å. At a charge of 0, with one unpaired electron and 34% of the atoms' spin on one Sn, it has 5 S at 2.40 to 3.01 Å, where Bi had 5 S at 2.48 to 2.86 Å. At a charge of +1, it has 6 S at 2.39 to 3.05 Å, where Bi had 5 S at 2.48 to 2.86 Å, and lies 0.3 Å off the site.", "Formation energy, not settled: 0.48 eV with the Fermi level in mid-gap (−0.13 eV at the valence-band top and 0.12 eV at the conduction-band bottom), under the conditions of growth that favour the defect most, with chemical potentials, counted from the elements at 0 K, of −0.28 eV for Sn and 0.00 eV for Bi, in equilibrium with solid SnS from the Materials Project and solid Sr₂SnS₃F₂ from the Materials Project. Where the energy is below zero, the defect would form until it had moved the Fermi level.", "At a charge of −1 the defect can capture a hole from the valence-band top, which frees 0.83 eV. Its luminescence isn't settled, since its levels aren't, so these numbers are only for information. The atoms then move, by 5.4 amu^½ Å in mass-weighted distance, and give 0.48 eV to phonons, so the emission peaks at 0.35 eV. Of that relaxation, 0.15 eV is the correction for the cell's size, mostly for the ions' polarisation beyond it. The motion and its forces are only those within the cell. By the forces that set off that motion, the phonons' mean energy is 20 meV, and so the Huang–Rhys factor is 24. That makes the band 0.23 eV wide at half its height in the cold, and 0.38 eV at 300 K. The two states' parabolas cross 0.06 eV up, which is the classical barrier to capture without light. Any error in HSE06's gap passes into these energies.", "At a charge of +1 at least one starting structure didn't settle, or rearranged the whole cell, and is left out."]}, "run_times": {"this_property": ["Our DFT code, r²SCAN single point, 2 runs (10 atoms): 7 s (36 k-points) and 11 s (243 k-points) on 4 vCPUs (AMD EPYC).", "Our DFT code, r²SCAN single point with band energies, 6 runs (10 atoms): from 6 s (36 k-points, bands at 8 k-points) to 10 s (147 k-points, bands at 4 k-points) on 4 vCPUs (AMD EPYC), summing to 48 s.", "Our DFT code, HSE06 single point with band energies (10 atoms, 98 k-points, bands at 1 k-point): 52 s on 16 vCPUs (AMD EPYC).", "Our DFT code, r²SCAN DFPT Γ-point phonons, permittivity and Born charges with their ground state (10 atoms, 128 k-points, 2,000-point k-mesh for the density and further k-points of its own for the field's response): 80 s on 16 vCPUs (AMD EPYC).", "pydefect, finite-size charge corrections, 8 runs: 3 to 5 s each on 4 vCPUs (AMD EPYC), summing to 32 s.", "Its runs, timed or not, include those on the perfect crystal, and any on an element, but not those behind its hull of competing phases."]}}